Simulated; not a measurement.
{"property": "binding of a point defect to a dislocation", "host": "BP", "host_structure": "zinc-blende", "dislocation": "30° Shockley partial", "burgers_vector": "1/6⟨112⟩, 1.85 Å long", "line": "⟨110⟩", "glide_plane": "{111}", "core": "P core", "form": "glide set, with its core atoms paired along the line", "defect": "interstitial Be", "series": ["Interstitials at the 30° Shockley partial (P core) in BP, by defect", "Interstitial Be at the dislocations of BP, by dislocation"], "definition": "The defect's energy in the perfect crystal less that at its best place found at the core, each over the same cell without it, so that a positive value means attraction. The defect is defined by the atoms added and removed, and may take any shape. The main value has the Fermi level at the middle of each method's own gap, and on each side the charge that HSE06 makes stable there, among those found. The cores' own bands keep their filling.", "cell": "A periodic cell of 576 atoms, 12.8 Å long along the line, has two straight dislocations of opposite sign, joined by a ribbon of intrinsic stacking fault. Each lies 15 Å from the nearest other, and the cell was strained to cancel its mean stress, except along the line. The two cores are chemically unlike, and can carry opposite charges, which shifts each one's electrostatic potential. One dislocation takes the defect.", "method": "Plane-wave PAW DFT in our DFT code, at 0 K, with no vibrations or spin–orbit coupling. Every run has a cutoff of 330 eV (the middle of its fade, and below the program's default for many elements) and Gaussian smearing of 0.01 eV. r²SCAN relaxed the structures, at its own lattice. The values in HSE06 and a dielectric-dependent r²SCAN hybrid (11.4% exact exchange, which is 1/ε∞ in r²SCAN) are single points on those. Each supercell's energy follows our DFT code's search for lower electronic states, magnetic ones included. The reference is a perfect supercell of 576 atoms with the same length along the line. Forces are under 0.02 eV/Å, at the k-point (¼, ¼, ¼). Charged cells have Kumagai and Oba's correction, with r²SCAN's static permittivity (a mean of 8.8), and the two cells are aligned by the potential at the atoms farthest from the cores. A charge counts only where our own test finds its carriers bound to the defect, and not spread through the cell or along a core. A carrier that only a hybrid's own relaxation would trap is missed.", "search": "At the core the learned potential PET-MAD made 192 relaxations, from unlike hollows and other places and from random leaps. At each charge of the main search another learned potential relaxed 144 starts. In 256 more in all, the interstitial had changed places with a near atom. DFT relaxed 38 structures: the lowest of those, and at other charges its own lowest, and some for their likeness to the crystal's best. The perfect crystal was searched likewise, with 8 in DFT.", "known_errors": "This kind of calculation missed its small check against measurements. In Si, r²SCAN binds neutral O 44% and neutral B 90% more strongly than measured, and neutral Au 53% more weakly, though measurements average over sites. A weaker check of sites, mostly against images of nitride alloys, passed with 9 of 10: in eight cases in GaN, AlN and diamond (four from one experiment) r²SCAN puts the solute on the observed side of the core, as its size alone would, and in GaN it picks the dislocation that gathers more Al, but not the one that gathers more Mg. Binding energies in other hosts, and the charge levels, are unchecked. In 15 repeats, a cell with 1.8 times the atoms changed r²SCAN's binding by 0.025 eV (3%) on average, and by up to 0.08 eV (20%) for a charged dopant in GaAs. In 5, a longer line changed it by 0.016 eV (1%) on average. In 29 random cases, two searches from different seeds, one twice as wide and neither with exchanges of atoms, gave main values within 0.05 eV in 25. For a vacancy and an interstitial in SiC they differed by 0.6 and 0.7 eV (19 and 66%). In 6 cases the energy at some charge differed by over 0.1 eV, so the other charges and the levels are less sure. On 67 bindings in 14 semiconductors, r²SCAN in VASP differed by 0.024 eV (2%) on average, and at most by 0.18 eV (43%), for Cu in InP. That leaves out five in which VASP ended in another spin state, and those in which it gave no value. In 58 tests of r²SCAN, PBEsol and RPBE on small cells, these settings gave forces within 0.5% of those at 600 eV with the default cores.", "charge": {"at_the_core": 0, "in_the_perfect_crystal": 2}, "binding_energy_eV": {"r²SCAN": 1.65, "HSE06": 1.59, "dielectric-dependent r²SCAN hybrid": 1.67}, "by_charge": {"+2": {"r²SCAN at the core": "4 B + 6 P at 1.97–2.41 Å, 0.0 μB, and metastable, as freeing carriers to a band gains 0.50 eV", "r²SCAN in the perfect crystal": "4 B + 6 P at 1.98–2.33 Å, 0.0 μB"}, "+1": {"r²SCAN at the core": "4 B + 5 P at 1.96–2.35 Å, 1.0 μB, and metastable, as freeing carriers to a band gains 1.11 eV", "r²SCAN in the perfect crystal": "4 B + 6 P at 1.98–2.33 Å, 0.9 μB"}, "0": {"r²SCAN at the core": "3 B + 3 P at 1.96–2.34 Å, 0.0 μB", "r²SCAN in the perfect crystal": "4 P + 6 B at 2.06–2.29 Å, 0.0 μB, and metastable, as freeing carriers to a band gains 0.72 eV"}, "−1": {"r²SCAN at the core": "2 B + 4 P at 1.94–2.34 Å, 1.0 μB", "r²SCAN in the perfect crystal": "not calculated"}, "−2": {"r²SCAN at the core": "4 P at 2.03–2.15 Å, 0.0 μB", "r²SCAN in the perfect crystal": "not calculated"}}, "charge_levels": {"about": "Transitions between the charges that count, in eV above the perfect crystal's valence edge, so with no shallow, hydrogen-like ones. HSE06 has only the charges that r²SCAN makes stable, or nearly so, in or near its gap, at the core or in the crystal. The core's are given only within the window in which the clean core stays neutral, as judged by the clean array's bands and by opening a bond to trap two carriers.", "r²SCAN": {"crystal's_gap": 1.42, "in_the_perfect_crystal": {"+2/+1": 1.1}, "window": [0.15, 1.15], "at_the_core": {"0/−2": 1.09}, "binding_eV_with_the_Fermi_level_at_the_window's_ends": [0.54, 2.61]}, "HSE06": {"crystal's_gap": 1.96, "in_the_perfect_crystal": {"+2/+1": 1.61}, "window": [0.16, 1.68], "at_the_core": {"0/−2": 1.45}, "binding_eV_with_the_Fermi_level_at_the_window's_ends": [-0.05, 3.38]}}, "by_place": {"about": "r²SCAN's binding at each unlike place that it relaxed, with the charge +2 there and in the perfect crystal. It leaves out 4 where the defect didn't hold that charge or the other dislocation changed, which may be lower.", "columns": ["x from the core's middle (Å)", "y", "the clean site's volume (% over the crystal's)", "nearest atoms", "binding (eV)"], "rows": [[2.3, 3.2, 3.2, "4 B + 6 P at 1.97–2.41 Å"], [1.8, -2.1, -0.9, "4 B + 6 P at 1.94–2.41 Å"], [0.6, 0.6, 5.3, "3 B + 4 P at 1.94–2.42 Å"], [-3.6, 0.4, 1.3, "3 B + 4 P at 1.89–2.26 Å"]]}, "structures_in_r²SCAN": {"about": "Of the main states. Atoms are given in Å from the guest, with z along the line, and at the core y normal to {111}. The crystal's nearest neighbours are 1.96 Å apart. An interstitial's clean site is the six nearest atoms of the clean cell. A Löwdin charge depends on its basis, and suits only a comparison of the two places.", "clean_core": {"period_ang": 6.42, "in_6.42_ang_of_line": {"rings_of_3_4_5_or_7_atoms": {"5": 3}, "atoms_without_their_four_usual_neighbours": {"P bonded to 3 B and 1 P": 2}}, "shortest_and_longest_bonds_ang": {"B–P": [1.9, 2.08], "P–P": [2.35, 2.35]}, "least_and_greatest_bond_angle_deg": [92, 123]}, "at_the_core": {"ang_from_the_core's_middle": 1.7, "side": "the extra half-plane's (compressed)", "clean_site's_Voronoi_volume_percent_over_the_crystal's": 2.6, "nearest_atoms": "3 B + 3 P at 1.96–2.34 Å", "host_atoms_that_moved_over_0.3_bonds": 1, "Lowdin_charge_e": 1.53, "moment_added_to_the_cell_muB": 0.0, "atoms": ["Be 0.00 0.00 0.00", "B 0.76 -1.26 -1.30", "B -0.91 1.48 -0.97", "P 0.71 0.61 1.80", "P 0.75 0.68 -1.78", "P -1.91 0.86 0.72", "B -1.95 -1.17 0.55", "P -1.10 -1.88 -1.15", "B 0.75 -1.30 2.00", "P 1.68 -1.90 0.33", "B -0.94 1.48 2.35", "P -1.09 -1.89 2.12", "B 2.48 1.46 -1.56", "B 2.43 1.44 1.66", "P -1.90 0.81 -2.59", "P 3.38 0.80 0.07"]}, "in_the_perfect_crystal": {"nearest_atoms": "4 B + 6 P at 1.98–2.33 Å", "host_atoms_that_moved_over_0.3_bonds": 0, "Lowdin_charge_e": 1.62, "moment_added_to_the_cell_muB": 0.0, "charge_correction_eV": 0.42, "atoms": ["Be 0.00 0.00 0.00", "B -1.87 -0.66 0.00", "B 0.00 1.99 0.00", "B 0.94 -0.66 -1.62", "B 0.94 -0.66 1.62", "P -1.90 1.34 0.00", "P -0.95 -1.35 -1.65", "P 0.96 1.34 -1.65", "P -0.95 -1.35 1.65", "P 0.96 1.34 1.65", "P 1.91 -1.35 0.00"]}}, "run_times": ["r²SCAN relaxation of the host alone in the dipole's cell, with a search for lower electronic states, in our DFT code (576 atoms): 23 s on one H100.", "a search of a defect's sites and shapes, with the learned potential PET-MAD, 2 runs (576 atoms): 472 to 564 s each on 16 vCPUs (AMD EPYC, Intel Xeon 6975P-C).", "r²SCAN relaxation of the defect in the dipole's cell, with a search for lower electronic states, in our DFT code, 38 runs (577 atoms): 19 to 195 s each on one H100.", "relaxations with a learned potential, and not DFT, 14 runs (577 atoms): 5 to 34 s each on one shared H100.", "r²SCAN relaxation of the host after the guest has left, in the dipole's cell, with a search for lower electronic states, in our DFT code, 5 runs (576 atoms): 20 to 34 s each on one H100.", "HSE06 single point of the defect in the dipole's cell, with a search for lower electronic states, in our DFT code, 3 runs (577 atoms): 34 to 41 s each on one H100.", "HSE06 single point of the host alone in the dipole's cell, with a search for lower electronic states, in our DFT code (576 atoms): 33 s on one H100.", "r²SCAN relaxation of carriers that the clean core traps, in the dipole's cell, with a search for lower electronic states, in our DFT code, 2 runs (576 atoms): 20 to 26 s each on one H100.", "HSE06 single point of carriers that the clean core traps, in the dipole's cell, with a search for lower electronic states, in our DFT code (576 atoms): 36 s on one H100.", "dielectric-dependent r²SCAN hybrid single point of the defect in the dipole's cell, with a search for lower electronic states, in our DFT code (577 atoms): 47 s on one H100.", "dielectric-dependent r²SCAN hybrid single point of the host alone in the dipole's cell, with a search for lower electronic states, in our DFT code (576 atoms): 44 s on one H100.", "r²SCAN relaxation of the host alone in the perfect supercell, with a search for lower electronic states, in our DFT code (576 atoms): 20 s on one H100.", "r²SCAN relaxation of the defect in the perfect supercell, with a search for lower electronic states, in our DFT code, 8 runs (577 atoms): 18 to 27 s each on one H100.", "HSE06 single point of the defect in the perfect supercell, with a search for lower electronic states, in our DFT code, 2 runs (577 atoms): 32 to 39 s each on one H100.", "HSE06 single point of the host alone in the perfect supercell, with a search for lower electronic states, in our DFT code (576 atoms): 32 s on one H100.", "dielectric-dependent r²SCAN hybrid single point of the defect in the perfect supercell, with a search for lower electronic states, in our DFT code (577 atoms): 39 s on one H100.", "dielectric-dependent r²SCAN hybrid single point of the host alone in the perfect supercell, with a search for lower electronic states, in our DFT code (576 atoms): 41 s on one H100."]}